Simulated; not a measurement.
{"formula": "Li2EuGeS4", "space_group": "I-42m", "property": "surface energy and band edges", "of": {"face": "(1 1 0)", "termination": "half a plane of Li, with S at 0.49 Å beneath it as cut"}, "method": {"name": "r²SCAN on a slab, with HSE06 for the band edges that are marked so", "program": "our DFT code", "known_error": "Magnets with a gap are untested, and on ten faces of other crystals ionisation energies were on average 0.8 eV too low in r²SCAN and 0.4 eV off in HSE06, and up to 1.7 and 1.1 too low."}, "notes": ["The slab was started in the crystal's magnetic order, and no other was tried at the face.", "The moments are sizes, for each element's outermost atoms, however deep those lie. Each is within a sphere whose radius is about 0.4 of its atom's shortest bond, so a change in that bond at the face changes the value by that alone.", "The cut leaves half of one plane on each side, and a face that ends in a whole plane can have very different values.", "The cut breaks 11.2 Li–S (2.45 Å) and 5.6 Eu–S (3.07 Å) bonds per nm², for the two new faces together.", "The slab's atoms weren't shaken in DFT, so any distortion that orders the orbitals at the face may have been missed. In our tests with a U on six faces whose ions have a choice of orbitals, shaking lowered two surface energies, by 12 and 23%.", "The slab is bare and stoichiometric. A learned potential (PET-OMat) chose its cut and starting positions, from which r²SCAN relaxed it, with its middle held. A reconstruction may have been missed.", "The remaining notes are on the crystal's structure and ground state.", "r²SCAN can make the volume of a compound of divalent Eu 5% too small.", "r²SCAN puts europium's filled 4f states too high, so the real gap may be much wider than r²SCAN's.", "r²SCAN can choose the wrong magnetic order, or give one to a crystal that really has none."], "caution": "Some of these results are doubtful; see the notes after them.", "values": {"surface_energy_J_per_m2": 0.58, "ionisation_energy_eV": 3.32, "electron_affinity_eV": 2.96, "ionisation_energy_hse06_eV": 4.87, "electron_affinity_hse06_eV": 2.74, "gap_at_face_eV": 0.36, "tensile_surface_stress_averaged_over_directions_N_per_m": 0.3, "outer_atoms_move_out_from_slab_middle_A": {"Li": -0.6}, "moment_within_spheres_of_topmost_atoms_μB": {"Eu": 6.88}, "their_moment_within_spheres_in_the_crystal_μB": {"Eu": 6.87}}, "structure": {"cell": {"a": 6.539, "c": 7.691}, "sites": [["Li", "4d", 0, 0.5, 0.25], ["Eu", "2a", 0, 0, 0], ["Ge", "2b", 0, 0, 0.5], ["S", "8i", 0.1973, 0.1973, 0.336]], "relaxed_in": "r²SCAN", "starting_structure": "a measured one from the Crystallography Open Database", "slab": {"atoms": 80, "thickness_A": 23.1, "surface_cell": {"a": 7.69, "b": 9.25, "gamma": 90.0}}}, "ground_state": {"method": "r²SCAN", "program": "our DFT code", "energy_above_hull_meV_per_atom": 0, "magnetic_order": "antiferromagnetic", "kind_of_order_is_decided_in_this_method": false}, "notes_on_the_results": {"notes": ["Relaxing moves Li atoms by up to 1.3 Å, so the values are of a face that has rearranged, and may no longer end as it was cut.", "The band edges in HSE06 rest on its gap for the crystal, of 2.13 eV. With divalent europium this gap depends on the code: VASP's is usually about 0.3 eV narrower than our DFT code's.", "The remaining notes are on the crystal's structure and ground state.", "The magnetic order is undecided, since the lowest states are too close to rank with confidence."]}, "run_times": {"this_property": ["The learned potential PET-OMat, first guess at the structure, which DFT may not use (16 atoms): 8 s on 4 vCPUs (Intel Xeon).", "The learned potential PET-OMat, screening and relaxations of candidate slabs, 3 runs (at most 96 atoms): from 89 s (1 face) to 10 min (13 faces) on 16 vCPUs (AMD EPYC), summing to 13 min.", "Our DFT code, r²SCAN relaxation in a fixed cell, 6 runs (spin-polarised, cell with vacuum): from 61 s (48 atoms, 9 k-points, 5 steps) to 4.4 min (80 atoms, 12 k-points, 5 steps) on 16 vCPUs (AMD EPYC), summing to 11 min.", "Our DFT code, r²SCAN single point, 9 runs (spin-polarised, cell with vacuum): from 28 s (48 atoms, 6 k-points) to 3.4 min (80 atoms, 15 k-points) on 16 vCPUs (AMD EPYC), summing to 11 min.", "Our DFT code, r²SCAN single point, 3 runs (16 atoms, spin-polarised): from 36 s (128 k-points) to 51 s (120 k-points) on 4 vCPUs (AMD EPYC), summing to 2.2 min.", "Our DFT code, r²SCAN single point with band energies, 3 runs (spin-polarised, cell with vacuum): from 2.2 min (48 atoms, 20 k-points, bands at 20 k-points) to 5.4 min (80 atoms, 15 k-points, bands at 17 k-points) on 16 vCPUs (AMD EPYC), summing to 11 min.", "Our DFT code, r²SCAN single point with band energies, 2 runs (16 atoms, bands at 1 k-point, spin-polarised): 19 s (32 k-points) and 20 s (64 k-points) on 4 vCPUs (AMD EPYC).", "Our DFT code, HSE06 single point (16 atoms, 32 k-points, spin-polarised): 16 s on 16 vCPUs (AMD EPYC).", "Our DFT code, HSE06 single point, 3 runs (spin-polarised, cell with vacuum): from 4.1 min (48 atoms, 6 k-points) to 4.4 min (32 atoms, 9 k-points) on 16 vCPUs (AMD EPYC), summing to 13 min.", "Together these used 16 vCPU-hours.", "These runs were for 3 cuts of its faces together."]}}